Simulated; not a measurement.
{"formula": "C30H24CoN4O8", "space_group": "P-1", "property": "effective masses", "method": {"name": "r²SCAN+rVV10 without spin–orbit coupling or phonons, as the bare bands' conductivity masses, averaged over each edge's carriers at 300 K", "program": "The DFT code and BoltzTraP2 26.3.1", "known_error": "We have no test on magnets or on bands as narrow as its electrons' and holes', whose masses depend strongly on the functional, and whose real carriers often hop as small polarons."}, "notes": ["A carrier's mass is the harmonic mean over directions.", "The distance to the next band is the least at one k-point, among the states within 0.1 eV of the edge.", "A density-of-states mass is that of one band with both spins which would hold as many carriers.", "The moments are held in their order, which a real crystal may have lost at 300 K. Another order, even of nearly the same energy, can halve or double a heavy mass.", "Values are capped at 50 mₑ. A heavier mass is only rough, and the interpolation's noise can make it far too light.", "Coordinates of k are in the reciprocal axes of the conventional cell.", "The remaining notes are on the crystal's structure and ground state.", "Without a U, the gap in r²SCAN+rVV10 of a compound with moments on an open d shell can be several times too narrow.", "r²SCAN+rVV10 can choose the wrong magnetic order, or give one to a crystal that really has none."], "caution": "Some of these results are doubtful; see the notes after them.", "values": {"electron_mass_mₑ": 9.3, "electron_masses_by_direction_mₑ": {"at 5° from [011]": 3.6, "at 6° from [01−1]": 38, "at 5° from the normal to the bc plane": 50}, "electron_density_of_states_mass_mₑ": 7.0, "effective_density_of_conduction_states_at_300_K_per_cm3": 4.6e+20, "conduction_bottom_at": "zone-boundary point k = (0, 0, 0.5)", "distance_to_the_next_conduction_band_of_its_spin_eV": 0.2, "distance_to_the_conduction_bottom_of_the_other_spin_eV": 0.04, "hole_mass_mₑ": 18, "hole_masses_by_direction_mₑ": {"along [011]": 6.0, "at 25° from the normal to the bc plane": "over 50", "at 13° from [11−1]": "over 50"}, "hole_density_of_states_mass_mₑ": 8.7, "effective_density_of_valence_states_at_300_K_per_cm3": 6.4e+20, "valence_top_at": "zone-boundary point k = (0, 0.5, −0.5)", "distance_to_the_next_valence_band_of_its_spin_eV": 0.05, "distance_to_the_valence_top_of_the_other_spin_eV": 0.3}, "structure": {"cell": {"a": 8.252, "b": 9.606, "c": 9.555, "alpha": 107.48, "beta": 103.76, "gamma": 109.13}, "sites": [["N", "2i", 0.007, 0.821, 0.8104], ["N", "2i", 0.186, 0.9249, 0.4713], ["H", "2i", 0.0677, 0.7364, 0.1685], ["H", "2i", 0.0671, 0.9221, 0.4034], ["H", "2i", 0.1649, 0.1508, 0.3629], ["H", "2i", 0.1765, 0.1652, 0.8556], ["H", "2i", 0.1812, 0.3705, 0.5842], ["H", "2i", 0.1812, 0.7743, 0.9639], ["H", "2i", 0.1886, 0.5541, 0.7577], ["H", "2i", 0.1755, 0.5301, 0.0579], ["H", "2i", 0.2803, 0.2312, 0.0412], ["H", "2i", 0.4119, 0.4898, 0.2351], ["H", "2i", 0.4482, 0.0857, 0.8563], ["H", "2i", 0.4613, 0.3476, 0.4774], ["Co", "1a", 0, 0, 0], ["C", "2i", 0.0012, 0.5664, 0.5644], ["C", "2i", 0.0906, 0.2211, 0.3414], ["C", "2i", 0.0984, 0.3457, 0.4656], ["C", "2i", 0.1026, 0.7374, 0.8403], ["C", "2i", 0.1041, 0.6123, 0.723], ["C", "2i", 0.1713, 0.7177, 0.2447], ["C", "2i", 0.2331, 0.6044, 0.1841], ["C", "2i", 0.25, 0.0219, 0.6282], ["C", "2i", 0.2463, 0.8123, 0.4078], ["C", "2i", 0.3671, 0.5812, 0.2836], ["C", "2i", 0.3823, 0.7918, 0.5101], ["C", "2i", 0.3942, 0.007, 0.7316], ["C", "2i", 0.4037, 0.1281, 0.2111], ["C", "2i", 0.4391, 0.6729, 0.4444], ["C", "2i", 0.4546, 0.8934, 0.6756], ["O", "2i", 0.1579, 0.1916, 0.9572], ["O", "2i", 0.1786, 0.1159, 0.674], ["O", "2i", 0.2399, 0.0197, 0.1555], ["O", "2i", 0.4595, 0.2504, 0.1826]], "relaxed_in": "r²SCAN+rVV10", "starting_structure": "a measured one from the Crystallography Open Database"}, "ground_state": {"method": "r²SCAN+rVV10", "program": "dft", "energy_above_hull_meV_per_atom": 169, "magnetic_order": "ferromagnetic", "kind_of_order_is_decided_in_this_method": false}, "notes_on_the_results": {"notes": ["Holes, whose edge lies at the zone-boundary point k = (0, 0.5, −0.5): 6.04 mₑ along [011], 480 at 25° from the normal to the bc plane and 2100 at 13° from [11−1], with a harmonic mean of 17.8. Their density-of-states mass, that of one band with both spins which would hold as many carriers as all their valleys do, is 8.66 mₑ. At the edge's own wavevector, the next band of its spin lies 0.07 eV lower. Among the states within 0.1 eV of the edge, that vertical distance falls to about 0.05 eV. The other spin's edge lies about 0.30 eV lower.", "HSE06 puts the conduction bottom at zone-boundary point k = (0.5, 0, 0), so the electrons' masses may differ from these.", "HSE06 puts the valence top at zone-boundary point k = (−0.5, 0.5, 0.5), so the holes' masses may differ from these.", "The gap of these bands, 1.52 eV, is well under HSE06's, 3.30, but HSE06 can overstate the gaps of such compounds, so either may be the nearer.", "The remaining notes are on the crystal's structure and ground state.", "Its volume ends 5% smaller than in the measured structure from which it began. The calculation leaves out thermal and zero-point expansion.", "The magnetic order is undecided, since the lowest states are too close to rank with confidence. The spins lie 8.3 Å or more apart and hardly couple, so they would be paramagnetic at all but the lowest temperatures.", "The gap depends on the order: in r²SCAN+rVV10 and on the same k-points, another state, with opposed spins and no net moment, has a gap that is 0.06 eV wider."]}, "run_times": {"this_property": ["r²SCAN+rVV10 single point with band energies, 4 runs (67 atoms, 80 k-points, spin-polarised): from 2.2 min (bands at 50 k-points) to 4.2 min (bands at 320 k-points) on 16 vCPUs (AMD EPYC), summing to 13 min.", "BoltzTraP2, band interpolation and Boltzmann transport (67 atoms, 7 bands, 313 irreducible k-points): 3 s on 4 vCPUs (Intel Xeon).", "Together these used 3.5 vCPU-hours."]}}